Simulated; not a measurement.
{"formula": "Ca7SBr12", "space_group": "R-3", "property": "electric field gradients and quadrupole couplings", "method": {"name": "r²SCAN+rVV10", "program": "dft", "known_error": "In our tests on 74 crystals, 83 quadrupole couplings of various elements lay typically 10% from the measured ones, and within 25% four times in five, though small ones can be far off."}, "notes": ["The gradients are for atoms at rest. Vzz is the tensor's principal value of largest size. A coupling is the size of eQVzz/h, for the isotope's tabulated quadrupole moment Q (Stone, IAEA, INDC(NDS)-0833, 2021). A site's number counts its element's sites in the structure's order.", "The remaining notes are on the crystal's structure and ground state.", "The gap of a halide in r²SCAN+rVV10 is typically 25 to 35% too narrow, by our tests."], "caution": "Some of these results are doubtful; see the notes after them.", "structure": {"cell": {"a": 14.726, "c": 10.184}, "sites": [["Ca", "3a", 0, 0, 0], ["Ca", "18f", 0.0454, 0.179, 0.3355], ["S", "3b", 0, 0, 0.5], ["Br", "18f", 0.0267, 0.5867, 0.1608], ["Br", "18f", 0.046, 0.1742, 0.8296]], "relaxed_in": "r²SCAN+rVV10", "starting_structure": "a calculated one from the Alexandria database"}, "values": {"sites": {"Ca1": {"Vzz_1e21_V_per_m2": -0.5, "asymmetry": 0.0, "isotope": "43Ca", "quadrupole_coupling_size_MHz": 0.488, "highest_NQR_line_MHz": 0.105}, "Ca2": {"Vzz_1e21_V_per_m2": -0.67, "asymmetry": 0.48, "isotope": "43Ca", "quadrupole_coupling_size_MHz": 0.661, "highest_NQR_line_MHz": 0.138}, "S": {"Vzz_1e21_V_per_m2": -0.2, "asymmetry": 0.0, "isotope": "33S", "quadrupole_coupling_size_MHz": 0.338, "highest_NQR_line_MHz": 0.169}, "Br1": {"Vzz_1e21_V_per_m2": -11.2, "asymmetry": 0.77, "Vzz_axis": "at 88° to its shortest bond (to Ca)", "isotope": "79Br", "quadrupole_coupling_size_MHz": 83.5, "highest_NQR_line_MHz": 45.8}, "Br2": {"Vzz_1e21_V_per_m2": 1.08, "asymmetry": 0.9, "Vzz_axis": "at 58° to its shortest bond (to Ca)", "isotope": "79Br", "quadrupole_coupling_size_MHz": 8.03, "highest_NQR_line_MHz": 4.52}}}, "ground_state": {"method": "r²SCAN+rVV10", "program": "dft", "energy_above_hull_meV_per_atom": 24, "magnetic_order": "none"}, "notes_on_the_results": {"notes": ["By Löwdin's projections, Br1's p orbital along the axis of Vzz holds 1.89 electrons, and the two across it 1.80 each on average; Br2's p orbital along the axis of Vzz holds 1.82 electrons, and the two across it 1.83 each on average. These counts move charge from anions to cations, so they compare only between sites with like neighbours, and to about 0.03 electron. In our tests an imbalance of under 0.2 electron followed the gradient poorly.", "Where the asymmetry is near 1, Vzz's sign and axis say little."]}, "run_times": {"this_property": ["r²SCAN+rVV10 single point with electric field gradients (20 atoms, 4×4×4 k-mesh): 13 s on 16 vCPUs (Intel Xeon).", "r²SCAN+rVV10 single point (20 atoms, 4×4×4 k-mesh): 14 s on 16 vCPUs (Intel Xeon).", "Together these used 7.2 vCPU-minutes."]}}